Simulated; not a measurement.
{"reaction": "[WO₂F₃(OH)]²⁻ + e⁻ ⇌ [WO₂F₃(OH)]³⁻", "what": "Reduction of W(VI) with 3 × fluoride, at a net charge of −2, to W(V), with no proton", "ligand": {"name": "fluoride", "as_a_neutral_molecule": "HF", "SMILES_without_its_movable_protons,_and_with_its_donors_numbered": "[F-:1]"}, "about": "An equilibrium in water at 25 °C and infinite dilution, of the sort that decides what wet etches, cleans and polishes dissolve and keep in solution. A complex here has one central atom, and is given in its lowest form found, with whatever number of bound waters that has. Ions and ligands are crossed to fill series, so many of these species would really precipitate, polymerise or react further, or form too slowly to be seen, and none of that is considered.", "series": ["Reduction of M(VI) with 3 × fluoride, at a net charge of −2, to M(V), with no proton", "Reduction of W(VI) with 3 × L, at a net charge of −2, to W(V), with no proton", "Reduction of W(VI) with n × fluoride, at a net charge of −2, to W(V), with no proton", "Reduction of W(VI) with 3 × fluoride, at a net charge of q, to W(V), with no proton"], "method": {"solvent": "There are two models of the water, both inside a continuum. The fuller one gives each solute 12 explicit outer waters, beyond any that are bound to its centre. The other has no outer waters. The continuum has no hydrogen bonds, and hydrates small or highly charged ions too weakly, so without outer waters a reaction that neutralises charge is often too favourable by many powers of ten.", "structures": "The learned potential OrbMol-v2, with a cheap continuum and corrections from DFT, searched the number of bound waters, the donors, the protons' places, the shape and the conformation. The lowest forms were then relaxed in B3LYP-D4 by PySCF, in C-PCM water with SMD's radii, with def2-SVP on H to F, def2-TZVP on heavier atoms (less the main groups' f functions), and diffuse functions on N, chalcogens and halogens. They were ranked by their free energy in ωB97M-V, the main method, less 8 kJ/mol for each bound water, which is our estimate of its gain from outer waters. The lowest was given outer waters, as were any close second and any likely form with one or two more bound waters, which may last only among outer ones. The lowest of those was then taken, by that method and the potential's vibrations, or by DFT's own where those were in doubt. It's used in every method. The model with no outer waters uses the form from which that cluster was begun, which needn't be its own lowest. Except under its clusters, a species is described below as it is with no outer waters.", "outer_waters": "The learned potential searched about 250 arrangements of the outer waters on that form, and B3LYP-D4 relaxed the whole of the likeliest cluster in which the solute keeps its protons and ligands. Its vibrations are from one-sided differences of DFT's forces, less the potential's estimate of their anharmonic error. A solute X has the chemical potential of X(H₂O)₁₂, less that of (H₂O)₁₂ at a twelfth of the liquid's concentration. One minimum so stands for the liquid's many arrangements. Bound waters may come off as it relaxes, which leaves more than 12 outer ones, and those further ones are subtracted at water's own chemical potential. The solute's conformation isn't searched again among the waters, so it may keep an inner hydrogen bond that they would really open. A free ligand, or an ion with only water's ligands, usually has the mean of two or three independent searches. Any CCSD(T) value with outer waters is ωB97M-V's, plus what CCSD(T) changes in the reaction without them, in which each proton is for this counted as H₃O⁺ less H₂O. There is none if a species has another form among the waters.", "free_energies": "All methods share the terms for nuclear motion: a rigid rotor with B3LYP-D4's unscaled harmonic vibrations, from differences of its forces, with Grimme's free-rotor entropy for modes under about 100 cm⁻¹. Small imaginary wavenumbers, which waters' nearly free turns often give, count as real. The terms include the spin's multiplicity and the symmetry number, which for a complex and its clusters is that of its donors on the nearest ideal polyhedron, halved if it's chiral and its ligand isn't. A linear complex has the whole molecule's, if that is larger. Other forms, conformers and orbital degeneracy aren't counted. Solutes are at 1 mol/L, and water is the pure liquid.", "stand_ins": "So it searched again, with a closed-shell element standing in for the centre, for the forms and outer waters of [WO₂F₃(OH)]²⁻, and for the forms and outer waters of [WO₂F₃(OH)]³⁻. DFT relaxed both results with the real element, and the second was taken if it was clearly lower or a new form.", "energies": "Final energies are single points by PySCF, in the def2-TZVPD basis with density fitting, in SMD's continuum of water at 25 °C, with SMD18's radii for Br and I and at least 2 Å for each metal. Elements past Kr have def2's scalar-relativistic core potentials, and there is no other relativity, no spin–orbit coupling and no counterpoise correction. The second continuum is C-PCM, with 1.2 times the van der Waals radii (1.32 Å for H, and at least 2.4 Å for metals) and no surface tensions. The values in a vacuum are on the same structures. There most ions with two or more negative charges don't bind their last electrons, which only the basis holds in. Open shells are unrestricted. Several fillings of the centre's open shell were tried where its levels lie close.", "water": "With outer waters, a water molecule's chemical potential is the step from (H₂O)₁₂ to (H₂O)₁₃, by the means of about 16 searches of each. Without them, it's that of one molecule in the continuum, at 55.34 mol/L.", "protons": "With outer waters, the proton's chemical potential is calculated, as the step from (H₂O)₁₂ to H⁺(H₂O)₁₂. Without them it isn't calculated: its hydration free energy is −1112.5 kJ/mol, which Tissandier and colleagues derived from measurements (as given by Kelly, Cramer and Truhlar, J. Phys. Chem. B 111, 408).", "electrons": "The electron is at the standard hydrogen electrode, with H₂ gas at 1 bar calculated in the same method.", "properties": "Charges, spins and Wiberg's bond orders are of ωB97M-V's orbitals in SMD, in intrinsic atomic orbitals that are built on the free atoms' Hartree–Fock orbitals. The frontier levels are that calculation's too, where the lowest empty one is often a diffuse state, and the dipole is about the centre of mass.", "tests": "Of 464 species that were searched again with twice the starts, 13 came out over 14 kJ/mol lower with outer waters, which is 2.5 powers of ten in a constant, and 13 as much higher. The largest fall was 25 kJ/mol. Of 925 searches of outer waters on ions that had several, 1 ended over 25 kJ/mol above their middle one, or the lower of two. Such a stray is left out, but wouldn't be noticed in a complex with a ligand, which nearly always has only one. In 189 reactions with no outer waters, ωB97M-V/def2-QZVPPD was 2.9 kJ/mol from the main method on average (4.2% of their free energies' mean size). In 189 reactions with no outer waters, ωB97M-V by Psi4 was 0.9 kJ/mol from the main method on average (1.3% of their free energies' mean size).", "runs": "The runs below include those on rival forms, whose warnings needn't apply to the forms that are used."}, "doubts": ["Some of these results are doubtful; see the notes after them."], "results": [{"model": "with 12 outer waters", "equation": "[WO₂F₃(OH)]²⁻ + e⁻ ⇌ [WO₂F₃(OH)]³⁻", "known_error": "Against 76 potentials that were measured, or follow from measured constants, ωB97M-V's values with 12 outer waters were 0.20 V off on average (34% of their mean size), with a mean error of +0.12. The other methods' average misses were: PBE0-D3(BJ) 0.19, r²SCAN-D4 0.31, CCSD(T) 0.08 (on 12). Between like-charged cases that differ only in the ion or the ligand, the 104 changes were off by 35% of their measured mean size, and 96% of the 83 of 0.2 V or more had the right sign. Within one oxidation state, the 46 changes were off by 14% of their measured mean size, and 100% of the 35 of 0.2 V or more had the right sign. The check of ωB97M-V, whose marks were 0.3 V, 50% and 85%, was passed. Too few have this case's charges or this ion or this ligand to give an error for those.", "scatter": "Independent searches of one solute's outer waters scatter by about 6 kJ/mol, which here is a standard deviation of about 0.08 in the value.", "standard potential against the hydrogen electrode, in V": {"ωB97M-V": -1.24, "PBE0-D3(BJ)": -1.35, "r²SCAN-D4": -1.51}, "agreement": "The 3 methods agree in sign, and span 0.27, or 22% of ωB97M-V's value. They share the structures and the model of the water, whose errors aren't in that spread."}, {"model": "with no outer waters", "equation": "[WO₂F₃(OH)]²⁻ + e⁻ ⇌ [WO₂F₃(OH)]³⁻", "known_error": "Against 76 potentials that were measured, or follow from measured constants, ωB97M-V's values with no outer waters were 0.47 V off on average (83% of their mean size), with a mean error of +0.43. The other methods' average misses were: PBE0-D3(BJ) 0.36, r²SCAN-D4 0.27, LC-ωPBE-D3(BJ) 0.44, CCSD(T) 0.29 (on 12). Between like-charged cases that differ only in the ion or the ligand, the 104 changes were off by 29% of their measured mean size, and 99% of the 83 of 0.2 V or more had the right sign. Within one oxidation state, the 46 changes were off by 18% of their measured mean size, and 100% of the 35 of 0.2 V or more had the right sign. The check of ωB97M-V, whose marks were 0.3 V, 50% and 85%, was missed. Too few have this case's charges or this ion or this ligand to give an error for those.", "standard potential against the hydrogen electrode, in V": {"ωB97M-V": -1.96, "PBE0-D3(BJ)": -2.23, "r²SCAN-D4": -2.44, "LC-ωPBE-D3(BJ)": -2.09}, "agreement": "The 4 methods agree in sign, and span 0.48, or 24% of ωB97M-V's value. They share the structures and the model of the water, whose errors aren't in that spread.", "in_another_continuum": {"ωB97M-V in C-PCM": -2.35}}], "free_energy's_parts_kJ_per_mol, with H₂ as the reductant": {"ωB97M-V energy in SMD": 1327.8, "the protons' cited hydration": -1112.5, "B3LYP-D4 nuclear motion, with spin and symmetry": -25.8, "total with no outer waters": 189.5, "ωB97M-V change to the model with outer waters": -69.6, "total with 12 outer waters": 119.9}, "species": [{"species": "[WO₂F₃(OH)]²⁻", "spin": "singlet", "coordination_number": 6, "shape": "distorted octahedral", "opposite_each_other": ["F and O", "F and O", "F and OH"], "bonds_to_the_centre": [{"donor": "F", "B3LYP-D4_lengths_Å": [1.974, 2.056, 2.06], "ωB97M-V_bond_orders": [0.52, 0.4, 0.4]}, {"donor": "O", "B3LYP-D4_lengths_Å": [1.755, 1.761], "ωB97M-V_bond_orders": [1.58, 1.54]}, {"donor": "OH", "B3LYP-D4_lengths_Å": [1.965], "ωB97M-V_bond_orders": [0.71]}], "ωB97M-V_charges_e": {"W": 2.15, "F, on average": -0.68, "OH": -0.49, "O, on average": -0.82}, "most_positive_proton": {"on": "O", "ωB97M-V_charge_e": 0.395, "B3LYP-D4_bond_length_Å": 0.969}, "ωB97M-V_levels_eV": {"highest filled": -10.032, "lowest empty": 1.08}, "ωB97M-V_dipole_D": 2.39, "ωB97M-V_SMD_solvation_energy_kJ_per_mol": -878.4, "B3LYP-D4_zero_point_energy_kJ_per_mol": 63.9, "symmetry_number": 1, "searched": {"relaxations by the learned potential": 704, "constitutions ranked by DFT": 14, "forms that DFT began to relax": 15}, "B3LYP-D4_harmonic_wavenumbers_cm⁻¹": "142 169 182 231 243 256 288 291 324 367 398 421 499 571 750 835 923 3794", "B3LYP-D4_atoms_Å": "W 0.000 0.000 0.000; F 2.018 -0.215 0.355; F 0.328 -1.718 -0.916; F 0.795 0.818 -1.711; O 0.188 1.837 0.673; O -1.615 0.127 -0.691; O -0.345 -0.659 1.590; H 0.379 2.486 -0.022", "its_clusters_with_outer_waters": [{"hydrogen_bonds_given_to_the_outer_waters": 1, "hydrogen_bonds_taken_from_them": 7, "ωB97M-V_charge_on_them_e": -0.34, "B3LYP-D4_bonds_to_the_centre_Å": {"F": [1.992, 2.018, 2.066], "O": [1.767, 1.768], "OH": [1.916]}, "ωB97M-V_chemical_potential_less_that_with_no_outer_waters_kJ_per_mol": -2.8}], "the_first_cluster's_B3LYP-D4_atoms_Å": "W 0.000 0.000 0.000; F 1.987 -0.255 0.507; F 0.193 -1.949 -0.363; F 0.883 0.145 -1.809; O 0.299 1.886 0.153; O -1.603 0.028 -0.747; O -0.422 -0.240 1.700; H 0.491 2.459 -0.646; O 3.853 1.587 -0.094; H 3.155 0.927 0.118; H 3.769 2.279 0.604; O -1.594 3.522 -3.287; H -2.010 2.621 -3.210; H -2.219 4.124 -2.856; O -2.008 -3.421 0.571; H -1.223 -2.973 0.201; H -2.388 -2.752 1.182; O 6.316 0.426 0.172; H 6.393 0.169 1.103; H 5.417 0.839 0.101; O 0.919 0.560 3.936; H 0.305 0.530 4.685; H 0.414 0.178 3.178; O -4.047 0.430 0.338; H -4.010 1.273 0.817; H -3.144 0.323 -0.057; O -2.902 -1.349 2.286; H -2.017 -0.930 2.192; H -3.467 -0.804 1.702; O -2.627 1.026 -3.098; H -2.198 0.634 -2.303; H -3.581 1.047 -2.857; O 3.599 3.531 1.874; H 2.675 3.350 2.193; H 4.170 3.317 2.627; O 0.768 3.453 -1.937; H 0.965 4.355 -1.643; H -0.091 3.521 -2.431; O 1.027 2.991 2.557; H 0.728 2.635 1.686; H 1.010 2.202 3.146; O -5.255 0.958 -2.115; H -5.674 1.831 -2.076; H -4.931 0.790 -1.197"}, {"species": "[WO₂F₃(OH)]³⁻", "spin": "doublet", "spins_tried": ["doublet"], "ωB97M-V_⟨S²⟩": 0.752, "coordination_number": 6, "shape": "distorted octahedral", "opposite_each_other": ["F and O", "F and O", "F and OH"], "bonds_to_the_centre": [{"donor": "F", "B3LYP-D4_lengths_Å": [2.073, 2.108, 2.128], "ωB97M-V_bond_orders": [0.41, 0.36, 0.34]}, {"donor": "O", "B3LYP-D4_lengths_Å": [1.8, 1.831], "ωB97M-V_bond_orders": [1.41, 1.3]}, {"donor": "OH", "B3LYP-D4_lengths_Å": [2.044], "ωB97M-V_bond_orders": [0.59]}], "ωB97M-V_charges_e": {"W": 1.89, "F, on average": -0.74, "O, on average": -1.03, "OH": -0.61}, "ωB97M-V_spin_on_the_centre": 0.85, "most_positive_proton": {"on": "O", "ωB97M-V_charge_e": 0.366, "B3LYP-D4_bond_length_Å": 0.969}, "ωB97M-V_levels_eV": {"highest filled": -5.572, "lowest empty": 1.186}, "ωB97M-V_dipole_D": 3.18, "B3LYP-D4_zero_point_energy_kJ_per_mol": 58.5, "symmetry_number": 1, "searched": {"relaxations by the learned potential": 352, "constitutions ranked by DFT": 6, "forms that DFT began to relax": 18}, "B3LYP-D4_harmonic_wavenumbers_cm⁻¹": "94 145 180 189 223 238 252 272 281 315 340 374 399 487 614 782 826 3770", "B3LYP-D4_atoms_Å": "W 0.000 0.000 0.000; F -0.295 -1.852 0.882; F 2.103 -0.322 0.046; F 0.553 0.639 1.931; O -1.721 0.462 0.422; O 0.423 1.890 -0.652; O 0.004 -0.755 -1.634; H 1.341 2.124 -0.447", "its_clusters_with_outer_waters": [{"hydrogen_bonds_given_to_the_outer_waters": 1, "hydrogen_bonds_taken_from_them": 11, "ωB97M-V_charge_on_them_e": -0.82, "B3LYP-D4_bonds_to_the_centre_Å": {"F": [2.071, 2.084, 2.104], "O": [1.817, 1.819], "OH": [2.039]}, "ωB97M-V_chemical_potential_less_that_with_no_outer_waters_kJ_per_mol": -79.5}], "the_first_cluster's_B3LYP-D4_atoms_Å": "W 0.000 0.000 0.000; F -0.361 -1.928 0.663; F 2.015 -0.527 0.058; F 0.586 0.488 1.960; O -1.681 0.487 0.488; O 0.508 1.878 -0.609; O -0.009 -0.577 -1.725; H 0.869 2.429 0.106; O 0.359 -3.120 -2.458; H 0.223 -2.161 -2.211; H -0.399 -3.566 -2.047; O 2.660 -2.994 -0.818; H 2.469 -2.094 -0.469; H 1.886 -3.176 -1.394; O 0.574 3.142 2.274; H 0.658 2.160 2.262; H -0.349 3.275 1.966; O -1.346 3.094 -2.145; H -1.458 3.999 -1.820; H -0.651 2.691 -1.554; O -3.368 -0.269 2.404; H -3.409 0.469 3.031; H -2.752 0.042 1.682; O -1.553 -2.254 3.069; H -1.055 -2.200 2.224; H -2.260 -1.577 2.949; O -2.488 -0.990 -2.773; H -2.959 -0.202 -2.421; H -1.557 -0.828 -2.473; O 2.231 1.839 -2.721; H 2.127 0.948 -3.087; H 1.614 1.852 -1.946; O 0.115 -1.313 5.033; H -0.494 -1.662 4.334; H -0.079 -1.847 5.817; O -3.406 1.320 -1.460; H -2.798 2.013 -1.806; H -2.882 0.964 -0.700; O -2.417 -3.039 -0.802; H -1.694 -2.676 -0.249; H -2.549 -2.352 -1.492; O -2.080 3.072 1.288; H -2.125 3.572 0.459; H -1.945 2.133 0.997"}], "notes_on_the_results": {"doubts": ["[WO₂F₃(OH)]³⁻: There is no value by ωB97M-V in a vacuum, since its self-consistent field didn't converge."]}, "run_times": ["a search by a learned potential (OrbMol-v2, with a cheap continuum), with single points by B3LYP-D4 in C-PCM water in PySCF, 2 runs (3 to 11 atoms): 18 to 93 s each on 8 vCPUs (AMD EPYC).", "relaxation of the likeliest forms by B3LYP-D4 in C-PCM water, in PySCF, 3 runs (3 to 8 atoms): 17 to 322 s each on 4 vCPUs (AMD EPYC, Intel Xeon).", "a search by a learned potential (OrbMol-v2, with a cheap continuum), with single points and forces by B3LYP-D4 in C-PCM water in PySCF, 2 runs (11 atoms): 96 to 236 s each on 8 vCPUs (Intel Xeon).", "a search by a learned potential (OrbMol-v2, with a cheap continuum and a closed-shell stand-in for the centre), with single points by B3LYP-D4 in C-PCM water in PySCF (11 atoms): 79 s on 8 vCPUs (Intel Xeon).", "a search by a learned potential (OrbMol-v2, with a cheap continuum and a closed-shell stand-in for the centre), with single points and forces by B3LYP-D4 in C-PCM water in PySCF, 2 runs (11 atoms): 137 to 156 s each on 8 vCPUs (AMD EPYC).", "relaxation of the likeliest forms by B3LYP-D4 in C-PCM water, in PySCF, 3 runs (11 atoms): 73 to 519 s each on 8 vCPUs (AMD EPYC).", "vibrations by B3LYP-D4 in C-PCM water, in PySCF, 4 runs (2 to 8 atoms): 5 to 246 s each on 4 vCPUs (AMD EPYC, Intel Xeon).", "def2-TZVPD single points in PySCF, in four functionals in SMD water, and in ωB97M-V also in C-PCM and a vacuum, 5 runs (2 to 8 atoms): 5 to 732 s each on 4 vCPUs (AMD EPYC).", "a search for forms with more bound waters by a learned potential (OrbMol-v2, with a cheap continuum), with single points by B3LYP-D4 in C-PCM water in PySCF (11 atoms): 25 s on 8 vCPUs (Intel Xeon).", "a search of outer waters by a learned potential (OrbMol-v2, with a cheap continuum), 2 runs (44 atoms): 736 to 823 s each on 32 vCPUs (AMD EPYC).", "relaxation with outer waters by B3LYP-D4 in C-PCM water, in PySCF, 4 runs (44 atoms): 407 to 2,202 s each on 16 vCPUs (AMD EPYC).", "a search of outer waters by a learned potential (OrbMol-v2, with a cheap continuum), with a closed-shell stand-in for the centre, 2 runs (44 atoms): 598 to 815 s each on 32 vCPUs (Intel Xeon).", "vibrations with outer waters by B3LYP-D4 in C-PCM water, in PySCF, 3 runs (44 atoms): 1,589 to 2,341 s each on 32 vCPUs (AMD EPYC, Intel Xeon).", "def2-TZVPD single points in PySCF, in three functionals in SMD water, 2 runs (44 atoms): 607 to 1,377 s each on 16 vCPUs (AMD EPYC).", "relaxation by B3LYP-D4 in C-PCM water, in PySCF (2 atoms): 17 s on 4 vCPUs (AMD EPYC)."]}